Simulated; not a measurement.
{"formula": "Mg5Au3", "space_group": "P6_3/mcm", "property": "orbital make-up of the electronic states", "method": {"name": "r²SCAN, with Löwdin's projections of the states", "program": "our DFT code", "known_error": "In our tests on 61 crystals, our DFT code and VASP agreed within 0.05 eV on a centre and 1 point on a share nine times in ten, but another choice of orbitals often changes a share by 10 to 60% of itself, and typically moves a centre by 0.1 eV, or by 0.3 for an early metal's d and 0.7 for a metal's p."}, "notes": ["Our DFT code projects the states on free atoms' orbitals, made orthogonal by Löwdin's method, and our own script averages over energy, so counts and shares are approximate.", "A shell's centre is the mean energy of the middle 80% of its filled states, over all its element's atoms, and its marks are the means around their 10% and 90% points. Its count includes its share of the bonds, so a formally empty shell has one too.", "Energies are from the Fermi level, and states are counted down to −12 eV. A shell may have gaps between its marks, so its centre is a mean and needn't be a level. Weight in a distant band can pull a mark far out, and the centre too.", "Densities of states are of both spins, and are converged to about 5%, except beside narrow peaks and in dips. Those at the Fermi level are averaged over about 0.1 eV, so beside a steep edge they take in its tail.", "These states are calculated without spin–orbit coupling, which would split Au 5d."], "caution": "Some of these results are doubtful; see the notes after them.", "structure": {"cell": {"a": 7.958, "c": 5.599}, "sites": [["Mg", "4d", "1/3", "2/3", 0], ["Mg", "6g", 0.2581, 0, 0.25], ["Au", "6g", 0.6137, 0, 0.25]], "relaxed_in": "r²SCAN", "starting_structure": "a calculated one from the Alexandria database"}, "values": {"filled_shells": {"Au 5d": {"electrons_per_atom": 9.8, "centre_eV": -5.1, "lower_mark_eV": -5.8, "upper_mark_eV": -4.3}}, "states_at_the_fermi_level_per_eV_per_atom": 0.36, "mean_states_per_eV_per_atom_in_ranges_from_the_fermi_level": {"−1.5 to 0 eV": 0.32, "−0.3 to 0 eV": 0.35, "0 to 0.3 eV": 0.31, "0 to 1.5 eV": 0.27}, "shares_at_the_fermi_level_percent": {"Au 5d": 4, "the rest": 96}, "states_at_the_fermi_level_per_eV_per_atom_of_its_element": {"Au 5d": 0.036}}, "ground_state": {"method": "r²SCAN", "program": "our DFT code", "energy_above_hull_meV_per_atom": 0, "magnetic_order": "none"}, "notes_on_the_results": {"notes": ["Within 1.5 eV of the Fermi level the density of states, per eV and atom and averaged over about 0.1 eV, is highest (0.37) at −0.10 eV. Within 1.5 eV of the Fermi level it is lowest (0.19) at +1.45 eV.", "The rest of the states lies in shells that aren't named, such as most elements' outer s, or in no orbital, as between the atoms. At the Fermi level it is so large that the named shells are a poor description. Most metals' empty p shells aren't projected on, so their neighbours' counts and shares take in part of that weight."]}, "run_times": {"this_property": ["Our DFT code, r²SCAN single point with density of states (16 atoms, 175 k-points, 1,200-point k-mesh for the density of states): 39 s on 16 vCPUs (Intel Xeon)."]}}